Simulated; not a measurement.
{"formula": "Gd3In", "space_group": "Pm-3m", "property": "magnetic ground state among collinear orders", "method": {"name": "r²SCAN", "program": "dft", "known_error": "On compounds whose moments are Gd's in our tests, it told rightly whether a magnet has a net moment or is an antiferromagnet in 74 of 88, and gave a net moment to 14 of the 68 antiferromagnets. Its competing phases and elements may have used any of our builds. Put on one zero, their energies agreed within 0.13 meV per atom in nine of ten, but about one magnetic run in fifty ended in another state."}, "notes": ["The moments are spins alone, and a site's is that within a sphere whose radius is about 0.4 of its atom's shortest bond.", "The polarisation is averaged over about 0.1 eV.", "r²SCAN can choose the wrong magnetic order in a metal."], "caution": "Some of these results are doubtful; see the notes after them.", "structure": {"cell": {"a": 4.887}, "sites": [["Gd", "3c", 0, 0.5, 0.5], ["In", "1a", 0, 0, 0]], "relaxed_in": "r²SCAN", "starting_structure": "a calculated one from the Materials Project"}, "values": {"magnetic_order": "ferromagnetic", "kind_of_order_is_decided_in_this_method": true, "net_moment_μB_per_formula_unit": 23.31, "magnetisation_T": 2.33, "site_moments_μB": {"Gd": 7.55, "In": -0.21}, "spin_polarisation_at_fermi_level_percent": 34, "list_of_orders": [{"order": "parallel spins", "energy_meV_per_magnetic_atom": 0}, {"order": "spins opposed in 1/4 of the Gd–Gd pairs at 3.46 Å and half at 4.89 Å", "energy_meV_per_magnetic_atom": 33}, {"order": "spins opposed in 1/3 of the Gd–Gd pairs at 3.46 Å and 1/3 at 4.89 Å", "energy_meV_per_magnetic_atom": 48}, {"order": "spins opposed in 2/3 of the Gd–Gd pairs at 3.46 Å and 1/3 at 4.89 Å", "energy_meV_per_magnetic_atom": 81}]}, "ground_state": {"method": "r²SCAN", "program": "dft", "energy_above_hull_meV_per_atom": 0}, "notes_on_the_results": {"notes": ["By their coarse meshes of k-points, the list's energies can be several meV off.", "Learned potentials relaxed some other structures of this formula and put them higher, and DFT didn't calculate them, so one may still be lower.", "This is the lowest state found from six collinear starts. The list's distances and energies, per Gd, are from rougher runs with fewer k-points, on the structure relaxed from parallel spins. With the two compared states relaxed and with the full k-points, the best other state of short period (spins opposed in 1/3 of the pairs at 3.46 Å and 1/3 at 4.89 Å) lies 30 meV per Gd higher. An order that turns over less often, as with two layers up and two down, or unevenly, as with one spin in four, lies closer to parallel spins, at +28 meV per Gd with the full k-points, but isn't counted as the best other state. The list leaves out further states, from +81 up."]}}